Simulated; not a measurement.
{"formula": "BaMg2", "space_group": "P6_3/mmc", "property": "vacancy", "of": {"defect": "Mg vacancy", "site": ["Mg", "6h", 0.8402, 0.6804, 0.25], "charge": 0}, "method": {"name": "r²SCAN supercell, relaxed in a fixed cell", "program": "dft", "known_error": "In 25 pure metals the vacancy's energy was 0.3 eV from the measured one on average and up to 1.1 eV off; no alloy or metallic compound was checked, and of magnetic compounds only two oxides, whose O vacancies were 0.3 and 0.9 eV too high."}, "notes": ["It is in a supercell of 48 atoms that repeats every 10.5 Å.", "Its cell was run without spin, so no moment was looked for.", "In the compound the chemical potential of Mg is at most its element's, and wherever it is lower, the vacancy costs less by as much.", "An element's sites are numbered in the order in which the structure lists them."], "caution": "The crystal's structure or ground state is in some doubt; see the notes after the results.", "values": {"formation_energy_with_its_atom_put_in_its_element_eV": 0.87, "the_same_with_no_atom_moved_eV": 0.91, "element_as": "hcp Mg (space group P6_3/mmc)", "change_of_net_moment_muB": null}, "structure": {"cell": {"a": 6.679, "c": 10.549}, "sites": [["Ba", "4f", "1/3", "2/3", 0.0557], ["Mg", "2a", 0, 0, 0], ["Mg", "6h", 0.8402, 0.6804, 0.25]], "relaxed_in": "r²SCAN", "starting_structure": "a measured one from the Crystallography Open Database"}, "ground_state": {"method": "r²SCAN", "program": "dft", "energy_above_hull_meV_per_atom": 0, "magnetic_order": "none"}, "notes_on_the_results": {"notes": ["Of the sites that DFT relaxed, the cheapest is Mg2. The energy with no atom moved is rough, since it adds the gain by relaxing as found on the relaxation's coarser k-points.", "Relaxing moves the nearest atoms: 6 Mg by up to 0.12 Å outwards; 2 Ba by 0.02 Å inwards.", "The final run's finer k-points raised the vacancy's energy by 0.11 eV, which is included. A learned potential (PET-OMat) gave DFT its first guesses, and found no other low minimum by pushing the atoms around this vacancy. Also relaxed: Mg1, 0.28 eV higher (its largest move is Mg's 0.06 Å). That comparison is only on the relaxation's coarser k-points.", "The remaining notes are on the crystal's structure and ground state.", "Learned potentials relaxed some other structures of this formula and put them higher, and DFT didn't calculate them, so one may still be lower."]}, "run_times": {"this_property": ["The learned potential PET-OMat, relaxations of a supercell with a vacancy (47 atoms, 2 defect positions): 29 s on 16 vCPUs (AMD EPYC).", "r²SCAN relaxation in a fixed cell, 3 runs (12 k-points, 4 steps): from 25 s to 58 s (both of those: 47 atoms) on 16 vCPUs (Intel Xeon), summing to 2.0 min.", "r²SCAN single point, 4 runs: from 12 s (12 atoms, 600 k-points) to 2.6 min (47 atoms, 150 k-points) on 16 vCPUs (Intel Xeon), summing to 4.1 min.", "r²SCAN single point (12 atoms, 48 k-points): 7 s on 4 vCPUs (Intel Xeon).", "Together these used 1.8 vCPU-hours.", "Its runs, timed or not, include those on the perfect crystal, but not any shared ones behind its element's energy."]}}